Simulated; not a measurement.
{"formula": "LaZn10Al2", "space_group": "Fmmm", "property": "electric field gradients and quadrupole couplings", "method": {"name": "r²SCAN", "program": "dft", "known_error": "In our tests on 74 crystals, 83 quadrupole couplings of various elements lay typically 10% from the measured ones, and within 25% four times in five, though small ones can be far off."}, "notes": ["The gradients are for atoms at rest. Vzz is the tensor's principal value of largest size. A coupling is the size of eQVzz/h, for the isotope's tabulated quadrupole moment Q (Stone, IAEA, INDC(NDS)-0833, 2021). A site's number counts its element's sites in the structure's order."], "caution": "Some of these results are doubtful; see the notes after them.", "structure": {"cell": {"a": 5.299, "b": 12.559, "c": 12.57}, "sites": [["La", "4a", 0, 0, 0], ["Zn", "8d", 0.25, 0, 0.25], ["Zn", "16m", 0, 0.1107, 0.3859], ["Zn", "16m", 0, 0.1782, 0.1792], ["Al", "8e", 0.25, 0.25, 0]], "relaxed_in": "r²SCAN", "starting_structure": "a calculated one from the Alexandria database"}, "values": {"sites": {"La": {"Vzz_1e21_V_per_m2": 2.3, "asymmetry": 0.82, "isotope": "139La", "quadrupole_coupling_size_MHz": 11.4, "highest_NQR_line_MHz": 2.28}, "Zn1": {"Vzz_1e21_V_per_m2": -1.36, "asymmetry": 0.5, "isotope": "67Zn", "quadrupole_coupling_size_MHz": 4.02, "highest_NQR_line_MHz": 1.15}, "Zn2": {"Vzz_1e21_V_per_m2": 1.49, "asymmetry": 0.06, "isotope": "67Zn", "quadrupole_coupling_size_MHz": 4.41, "highest_NQR_line_MHz": 1.32}, "Zn3": {"Vzz_1e21_V_per_m2": 3.83, "asymmetry": 0.79, "isotope": "67Zn", "quadrupole_coupling_size_MHz": 11.3, "highest_NQR_line_MHz": 3.09}, "Al": {"Vzz_1e21_V_per_m2": 0.78, "asymmetry": 0.91, "Vzz_axis": "along c", "isotope": "27Al", "quadrupole_coupling_size_MHz": 2.76, "highest_NQR_line_MHz": 0.741}}}, "ground_state": {"method": "r²SCAN", "program": "dft", "energy_above_hull_meV_per_atom": 46, "magnetic_order": "none"}, "notes_on_the_results": {"notes": ["At Al, a coarser mesh of k-points changes the gradient by 11%.", "By Löwdin's projections, Al's p orbital along the axis of Vzz holds 1.14 electrons, and the two across it 0.99 each on average. These counts move charge from anions to cations, so they compare only between sites with like neighbours, and to about 0.03 electron. In our tests an imbalance of under 0.2 electron followed the gradient poorly.", "At La, Zn1, Zn2 and Zn3, a coarser mesh of k-points may change the gradient by up to a quarter, or by 0.04 × 10²¹ V/m² where it is small.", "Where the asymmetry is near 1, Vzz's sign and axis say little."]}, "run_times": {"this_property": ["r²SCAN single point with electric field gradients, 2 runs (13 atoms): 11 s (500 k-points) and 21 s (864 k-points) on 16 vCPUs (AMD EPYC).", "r²SCAN single point (13 atoms, 500 k-points): 16 s on 16 vCPUs (AMD EPYC).", "Together these used 13 vCPU-minutes."]}}